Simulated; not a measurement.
{"formula": "Fe4Ni2GeSi", "space_group": "P-4m2", "property": "electric field gradients and quadrupole couplings", "method": {"name": "r²SCAN", "program": "our DFT code", "known_error": "In our tests on 74 crystals, none a known magnet or with a U, 83 quadrupole couplings lay typically 10% from the measured ones, but small ones can be far off, and in four salts with nearly degenerate d orbitals Fe's Mössbauer splittings were mostly 1.6 to 3 times too large."}, "notes": ["The gradients are for atoms at rest. Vzz is the tensor's principal value of largest size. A coupling is the size of eQVzz/h, for the isotope's tabulated quadrupole moment Q (Stone, IAEA, INDC(NDS)-0833, 2021). A site's number counts its element's sites in the structure's order.", "The gradient at Ni is less sure than the known error says. In our repeats of gradients over 0.3 × 10²¹ V/m² that passed our other checks, our DFT code's and VASP's sizes differed by over a quarter at 17 of 48 sites of Ni and 12 of 44 of Ir, against 4% of all others.", "The gradients are those of the magnetic state, whose order, uneven filling of the orbitals or slight distortion can give a site a gradient or an asymmetry that the structure's symmetry forbids. Where it makes a site's atoms differ, the largest is given. An NQR line leaves out the hyperfine field of that order, which would split it.", "The remaining notes are on the crystal's structure and ground state.", "r²SCAN puts the magnetic metals Cr, Fe and Co too low in energy beside many of their compounds, so one that has been made can seem unstable, most of all where that element is among its competing phases.", "r²SCAN can give a metal moments that are too large, or that the real one lacks, and can choose the wrong order."], "caution": "Some of these results are doubtful; see the notes after them.", "structure": {"cell": {"a": 4.008, "c": 5.694}, "sites": [["Fe", "1a", 0, 0, 0], ["Fe", "1c", 0.5, 0.5, 0.5], ["Fe", "2g", 0, 0.5, 0.2548], ["Ni", "2g", 0, 0.5, 0.7432], ["Ge", "1b", 0.5, 0.5, 0], ["Si", "1d", 0, 0, 0.5]], "relaxed_in": "r²SCAN", "starting_structure": "a calculated one from the Open Quantum Materials Database"}, "values": {"sites": {"Fe1": {"Vzz_1e21_V_per_m2": -0.59, "asymmetry": 0.0}, "Fe2": {"Vzz_1e21_V_per_m2": 0.62, "asymmetry": 0.0}, "Fe3": {"Vzz_1e21_V_per_m2": 0.1, "asymmetry": 0.16}, "Ni": {"Vzz_1e21_V_per_m2": -0.09, "asymmetry": 0.25, "isotope": "61Ni", "quadrupole_coupling_size_MHz": 0.361, "highest_NQR_line_MHz": 0.182}, "Ge": {"Vzz_1e21_V_per_m2": 0.01}, "Si": {"Vzz_1e21_V_per_m2": 0.05, "asymmetry": 0.0}}}, "ground_state": {"method": "r²SCAN", "program": "our DFT code", "energy_above_hull_meV_per_atom": 29, "magnetic_order": "ferromagnetic"}, "notes_on_the_results": {"notes": ["At Ge, a coarser mesh of k-points changes the gradient by 137%.", "By Löwdin's projections, Ge's p orbital along the axis of Vzz holds 1.15 electrons, and the two across it 1.16 each on average. These counts move charge from anions to cations, so they compare only between sites with like neighbours, and to about 0.03 electron. In our tests an imbalance of under 0.2 electron followed the gradient poorly.", "At Fe1, Fe2, Fe3, Ni and Si, a coarser mesh of k-points may change the gradient by up to a quarter, or by 0.04 × 10²¹ V/m² where it is small.", "At Ge the asymmetry comes out as 0.00, with Vzz along c, and 73Ge's coupling and highest NQR line as 0.044 and 0.007 MHz. Only Vzz is given as a value, and it shows only that the gradient is near zero, since in a metal so small a one may be mostly the k-mesh's noise."]}, "run_times": {"this_property": ["Our DFT code, r²SCAN single point with electric field gradients, 2 runs (8 atoms, spin-polarised): 69 s (1,936 k-points) and 2.7 min (4,000 k-points) on 16 vCPUs (Intel Xeon).", "Our DFT code, r²SCAN single point (8 atoms, 864 k-points, spin-polarised): 65 s on 4 vCPUs (AMD EPYC).", "Together these used 66 vCPU-minutes."]}}